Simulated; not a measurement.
{"formula": "KPt2F11", "space_group": "Ibam", "property": "relaxed structure and formation energy", "method": {"name": "r²SCAN", "program": "our DFT code", "known_error": "On oxides and halides in our tests, it missed measured formation enthalpies by 0.07 eV per atom and volumes by 1% on average. Its competing phases and elements may have used any of our builds. Put on one zero, their energies agreed within 0.13 meV per atom in nine of ten, but about one magnetic run in fifty ended in another state."}, "notes": ["A learned potential took the relaxation's first steps, and DFT finished it. No distortion of lower symmetry was looked for, except any that an order of spins or orbitals brings, so the crystal may be unstable against one.", "The values with spin–orbit coupling rest on a further run, with no atom moved and the spins started along c. All the others leave it out. In our tests on six compounds, our DFT code and VASP differed by 0.01 eV per atom on average in the coupling's effect on the formation energy.", "The hull is built from a list of measured and predicted phases of these elements, in the same method. Most of those were relaxed by a learned potential and then loosely by DFT, which in a few left the potential's cell as it was.", "In our tests the cohesive energies of 22 transition metals missed by 0.4 eV per atom on average, and a compound carries its elements' errors in proportion.", "A label such as F1 counts that element's sites, in the structure's order.", "The formation energy is relative to bcc K, fcc Pt and F₂ molecules.", "Our list of phases has no other structure of this formula, so none was compared.", "Its two gaps alone don't show whether spin–orbit coupling has inverted the bands.", "The magnetic orders were compared without spin–orbit coupling, which is strong on Pt, and can change which is lowest.", "r²SCAN can choose the wrong magnetic order, or give one to a crystal that really has none."], "caution": "Some of these results are doubtful; see the notes after them.", "structure": {"cell": {"a": 9.288, "b": 9.483, "c": 10.887}, "sites": [["K", "4a", 0, 0, 0.25], ["Pt", "8j", 0.1468, 0.3424, 0], ["F", "4d", 0.5, 0, 0], ["F", "8j", 0.2184, 0.6957, 0], ["F", "16k", 0.0425, 0.247, 0.1221], ["F", "16k", 0.2471, 0.0637, 0.3778]], "relaxed_in": "r²SCAN", "before_relaxation": {"source": "a calculated one from the Alexandria database", "space_group": "Ibam", "cell": {"a": 9.538, "b": 9.615, "c": 11}, "sites": [["K", "4a", 0, 0, 0.25], ["Pt", "8j", 0.148, 0.3475, 0], ["F", "4d", 0.5, 0, 0], ["F", "8j", 0.2151, 0.7054, 0], ["F", "16k", 0.0458, 0.249, 0.1233], ["F", "16k", 0.249, 0.055, 0.3766]]}}, "values": {"formation_energy_eV_per_atom": -1.651, "energy_above_hull_meV_per_atom": 16, "cohesive_energy_eV_per_atom": 3.21, "band_gap_eV": 0.11, "gap_is_direct": true, "least_direct_gap_eV": 0.11, "density_g_per_cm3": 4.42, "volume_Å3_per_atom": 17.12, "magnetic_order": "ferromagnetic", "kind_of_order_is_decided_in_this_method": false, "net_moment_μB_per_formula_unit": 2.0, "formation_energy_with_spin_orbit_eV_per_atom": -1.691, "band_gap_with_spin_orbit_eV": 0.18, "dimensions_of_bonding": 3, "is_polar": false, "nearest_neighbours_Å": {"Pt–F": 1.87, "K–F": 2.75}, "neighbours": {"K": "8 F at 2.75 Å", "Pt": "6 F (1 at 1.87, 4 at 1.88 and 1 at 2.02 Å) [PtF₆ octahedron]", "F1": "2 Pt at 2.02 Å (180° apart)", "F2": "1 Pt at 1.87 Å", "F3": "1 Pt at 1.88 Å and 1 K at 2.75 Å", "F4": "1 Pt at 1.88 Å and 1 K at 2.75 Å"}, "lowest_mixture_of_other_formulas": [{"formula": "KPtF6", "space_group": "R-3", "share_of_atoms": 0.571, "formation_energy_eV_per_atom": -1.929, "structure_is_from": "our own calculations"}, {"formula": "PtF6", "space_group": "Pnma", "share_of_atoms": 0.25, "formation_energy_eV_per_atom": -1.229, "structure_is_from": "the Materials Project"}, {"formula": "PtF4", "space_group": "Fdd2", "share_of_atoms": 0.179, "formation_energy_eV_per_atom": -1.44, "structure_is_from": "the Materials Project"}], "energy_above_that_mixture_meV_per_atom": 16}, "notes_on_the_results": {"notes": ["Through its 6 F, Pt shares a corner with 1 Pt (Pt–F–Pt 180°). That count leaves out K.", "The magnetic order is undecided, since the lowest states are too close to rank with confidence.", "The band gap is direct, at Γ. Both edges of the gap belong to the minority spin.", "Without a U, the gap in r²SCAN of a compound with moments on an open d shell can be several times too narrow."]}, "run_times": {"relaxation_and_ground_state": ["The learned potential PET-MAD, first guess at the structure, which DFT may not use (28 atoms): 14 s on 4 vCPUs (AMD EPYC).", "Our DFT code, r²SCAN single point, 2 runs (28 atoms): 10 s (45 k-points, light settings) and 14 s (3×3×3 k-mesh, spin-polarised) on 4 vCPUs (AMD EPYC).", "Our DFT code, r²SCAN single point, 14 runs (spin-polarised): from 6 s (28 atoms, 45 k-points, light settings) to 53 s (28 atoms, 96 k-points) on 16 vCPUs, summing to 4.0 min.", "Our DFT code, r²SCAN relaxation (28 atoms, 96 k-points, spin-polarised, 14 steps): 60 s on 16 vCPUs (AMD EPYC).", "Our DFT code, r²SCAN single point with band energies, 3 runs (28 atoms, spin-polarised): from 11 s (3×3×3 k-mesh, bands at 9 k-points) to 25 s (96 k-points, bands at 51 k-points) on 16 vCPUs, summing to 58 s.", "Our DFT code, r²SCAN+SOC single point with band energies, 2 runs (28 atoms, 3×3×3 k-mesh): 20 s (bands at 9 k-points) and 21 s (with a search for the band edges over many further k-points) on 16 vCPUs (AMD EPYC).", "Together these used 1.8 vCPU-hours."]}}